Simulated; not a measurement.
{"formula": "Cu2GeO4", "space_group": "I4_1/amd", "property": "vacancy", "of": {"defect": "Cu vacancy", "charge": 0}, "method": {"name": "r²SCAN supercell, relaxed in a fixed cell", "program": "dft", "known_error": "In 25 pure metals the vacancy's energy was 0.3 eV from the measured one on average and up to 1.1 eV off, and five vacancies other than O's in compounds with a gap were 0.2 to 1.1 eV too low; no alloy or metallic compound was checked, and of magnetic compounds only two oxides, whose O vacancies were 0.3 and 0.9 eV too high."}, "notes": ["It is in an antiferromagnetic supercell of 112 atoms that repeats every 11.1 Å.", "In the compound the chemical potential of Cu is at most its element's, and wherever it is lower, the vacancy costs less by as much.", "Only the neutral defect was calculated, though in a crystal with a gap a charged one may cost less.", "The remaining notes are on the crystal's structure and ground state.", "r²SCAN can choose the wrong magnetic order, or give one to a crystal that really has none."], "caution": "Some of these results are doubtful; see the notes after them.", "values": {"formation_energy_with_its_atom_put_in_its_element_eV": 3.19, "the_same_with_no_atom_moved_eV": 3.93, "element_as": "fcc Cu (space group Fm-3m)", "change_of_net_moment_muB": 1.0}, "structure": {"origin_choice": 2, "cell": {"a": 5.557, "c": 9.805}, "sites": [["Cu", "8c", 0, 0, 0], ["Ge", "4b", 0, 0.25, 0.375], ["O", "16h", 0, 0.0094, 0.73]], "relaxed_in": "r²SCAN", "starting_structure": "a calculated one from the Materials Project"}, "ground_state": {"method": "r²SCAN", "program": "dft", "energy_above_hull_meV_per_atom": 42, "magnetic_order": "antiferromagnetic"}, "notes_on_the_results": {"notes": ["Relaxing moves the nearest atoms: 4 O by 0.08 Å outwards.", "The crystal's gap in r²SCAN is 1.59 eV, and the vacancy leaves 4.0 empty states in it, about 0.5 eV above the valence band (from 0.2 to 0.7 eV in this cell). Further empty levels lie down to about 0.2 eV under the conduction band.", "Many real oxides, nitrides and halides trap a hole on one or two anions beside a cation's vacancy, and a functional without exact exchange tends to spread it. So such a vacancy's empty levels may lie much deeper in the gap, and nothing here shows that it is a shallow acceptor.", "A learned potential (PET-OMat) gave DFT its first guess, and found no other low minimum by pushing the atoms around this vacancy. Four further starting structures for DFT had a new bond between two of the vacancy's anions. Those gave no clearly lower form.", "The remaining notes are on the crystal's structure and ground state.", "Without a U, the gap in r²SCAN of a compound with moments on an open d shell can be several times too narrow."]}, "run_times": {"this_property": ["The learned potential PET-OMat, relaxations of a supercell with a vacancy (111 atoms, 1 defect position): 87 s on 16 vCPUs (AMD EPYC).", "r²SCAN relaxation in a fixed cell, 6 runs (9 k-points, spin-polarised): from 2.8 min (112 atoms, 5 steps) to 10 min (111 atoms, 11 steps) on 16 vCPUs (AMD EPYC), summing to 43 min.", "r²SCAN single point, 3 runs (spin-polarised): from 15 s (28 atoms, 64 k-points) to 3.8 min (111 atoms, 16 k-points) on 16 vCPUs (AMD EPYC), summing to 6.5 min.", "r²SCAN single point (28 atoms, 36 k-points, spin-polarised): 34 s on 4 vCPUs (AMD EPYC).", "Together these used 14 vCPU-hours.", "Its runs, timed or not, include those on the perfect crystal, but not any shared ones behind its element's energy."]}}